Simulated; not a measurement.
{"formula": "Na2Se", "space_group": "Fm-3m", "property": "an insulator's quasiparticle gap, as photoemission measures it", "method": {"name": "G₀W₀, starting from the crystal as relaxed in r²SCAN+rVV10", "program": "dft", "settings": {"start": "HSE06"}, "as_run": ["G₀W₀ from HSE06, by the DFT code, on the structure that r²SCAN+rVV10 relaxed in the DFT code, with the screening's full dependence on frequency and without spin–orbit coupling or phonons."], "by_quantity": ["band gap, least direct gap: G₀W₀ from HSE06"], "in_general": "One step of many-body perturbation theory corrects a starting functional's band edges for screened exchange and correlation. Excitons, phonons and spin–orbit coupling, which usually lower absorption edges, are left out. Started from r²SCAN it averaged 0.1 eV above 24 simple solids' measured gaps, and started from HSE06 0.3, scattering by 0.2. From r²SCAN, shallow filled d levels left gaps too narrow, by 1.4 eV in CuCl and 0.5 in ZnO, probably partly because our basis is incomplete. The DFT code calculates the quasiparticle levels. Our own scripts extrapolate them in plane waves and k-points, interpolate the corrections onto the crystal's denser bands, and for heavy atoms may estimate spin–orbit coupling from its effect in r²SCAN."}, "notes": ["G₀W₀ from HSE06, by the DFT code, on the structure that r²SCAN+rVV10 relaxed in the DFT code, with the screening's full dependence on frequency and without spin–orbit coupling or phonons."], "structure": {"cell": {"a": 6.751}, "sites": [["Na", "8c", 0.25, 0.25, 0.25], ["Se", "4a", 0, 0, 0]], "relaxed_in": "r²SCAN+rVV10", "starting_structure": "a measured one from the Crystallography Open Database"}, "values": {"band_gap_by_G₀W₀_from_HSE06_in_eV": 4.41, "least_direct_gap_by_G₀W₀_from_HSE06_in_eV": 4.41, "excess_of_the_least_direct_gap_over_the_band_gap_by_G₀W₀_from_HSE06_in_eV": 0}, "notes_on_the_results": {"notes": ["Band gap by G₀W₀: 4.41 eV, direct, at Γ. Other k-points, in another valley or along a flat band, lie so near an edge in energy that whether the gap is direct is too close to tell. Taken at face value, the valence band is 0.02 eV lower at a point near k = (0.22, 0.22, 0) than at Γ. Here k is in the reciprocal axes of the conventional cell.", "In HSE06, G₀W₀'s two edge states lie 3.05 eV apart. With bare exact exchange in place of HSE06's exchange and correlation they would lie 8.6 eV apart, so screening takes back 4.2 eV. The quasiparticles' weights Z are 0.79 at the top and 0.83 at the bottom.", "Convergence: 64 k-points, with the screening and the empty bands cut off at 100 eV, give an unconverged 4.17 eV. Extrapolating the mesh, from 27 and 64 points, changes that by +0.04 eV. Extrapolating the basis, by runs with harder PAW files and cutoffs of up to 400 eV on a coarser mesh, from r²SCAN, and by a remainder that is fitted to higher cutoffs in small cells, changes it by +0.20 eV. The numerical error is about ±0.06 eV, mostly from the basis.", "Spin–orbit coupling narrows r²SCAN's gap by 0.11 eV."], "on_the_method": {"caveats": ["The numerical error is about ±0.06 eV, mostly from the basis."], "uncertainty_of_the_calculation": {"band gap": "0.06 eV"}}}, "run_times": {"this_calculation": ["G₀W₀@HSE06 quasiparticle energies with their ground state, 2 runs (3 atoms, 192 bands, 100 eV screening cutoff): 29 s (3×3×3 k-mesh) and 53 s (4×4×4 k-mesh) on 4 vCPUs (Intel Xeon).", "G₀W₀@r²SCAN quasiparticle energies with their ground state, 4 runs (3 atoms, 2×2×2 k-mesh): from 3 s (192 bands, 100 eV screening cutoff) to 2.4 min (1,414 bands, 400 eV screening cutoff) on 4 vCPUs, summing to 3.4 min.", "r²SCAN+rVV10 single point with band energies (3 atoms, 5×5×5 k-mesh, bands at 7 k-points): 3 s on 4 vCPUs (Intel Xeon).", "r²SCAN single point, 2 runs (3 atoms): 1 s (5×5×5 k-mesh) and 2 s (8×8×8 k-mesh) on 4 vCPUs.", "r²SCAN single point with band energies, 2 runs (3 atoms, 5×5×5 k-mesh): 2 s (bands at 47 k-points) and 2 s (bands at 9 k-points) on 4 vCPUs (Intel Xeon).", "r²SCAN+SOC single point with band energies (3 atoms, 5×5×5 k-mesh, with a search for the band edges over many further k-points): 8 s on 4 vCPUs (Intel Xeon).", "Together these used 20 vCPU-minutes."]}}